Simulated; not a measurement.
{"formula": "CaMgPt2Ga", "space_group": "I-4m2", "property": "relaxed structure and formation energy", "method": {"name": "r²SCAN", "program": "our DFT code", "known_error": "On alloys and other crystals with few anions or none in our tests, it missed measured formation enthalpies by 0.05 eV per atom and volumes by 1.5% on average. Its competing phases and elements may have used any of our builds. Put on one zero, their energies agreed within 0.13 meV per atom in nine of ten, but about one magnetic run in fifty ended in another state."}, "notes": ["A learned potential took the relaxation's first steps, and DFT finished it. No distortion of lower symmetry was looked for, except any that an order of spins or orbitals brings, so the crystal may be unstable against one.", "The values with spin–orbit coupling rest on a further run, with no atom moved. All the others leave it out. In our tests on six compounds, our DFT code and VASP differed by 0.01 eV per atom on average in the coupling's effect on the formation energy.", "The hull is built from a list of measured and predicted phases of these elements, in the same method. Most of those were relaxed by a learned potential and then loosely by DFT, which in a few left the potential's cell as it was.", "In our tests the cohesive energies of 22 transition metals missed by 0.4 eV per atom on average, and a compound carries its elements' errors in proportion.", "The states at the Fermi level are averaged over about 0.1 eV.", "The formation energy is relative to fcc Ca, hcp Mg, fcc Pt and α-Ga.", "Our list of phases has no other structure of this formula, so none was compared."], "values": {"formation_energy_eV_per_atom": -0.908, "energy_above_hull_meV_per_atom": 50, "cohesive_energy_eV_per_atom": 4.51, "band_gap_eV": 0.0, "states_at_fermi_level_per_eV_per_atom": 0.36, "unenhanced_sommerfeld_coefficient_mJ_per_K2_per_mol_of_atoms": 0.84, "density_g_per_cm3": 8.97, "volume_Å3_per_atom": 19.42, "magnetic_order": "none", "formation_energy_with_spin_orbit_eV_per_atom": -0.879, "band_gap_with_spin_orbit_eV": 0.0, "states_at_fermi_level_with_spin_orbit_per_eV_per_atom": 0.35, "dimensions_of_bonding": 3, "is_polar": false, "nearest_neighbours_Å": {"Mg–Pt": 2.6, "Pt–Ga": 2.6, "Ca–Pt": 3.17}, "neighbours": {"Ca": "8 Pt at 3.17 Å, 4 Mg at 3.57 Å and 4 Ga at 3.57 Å", "Mg": "4 Pt at 2.60 Å, 4 Ga at 2.88 Å and 4 Ca at 3.57 Å", "Pt": "2 Mg at 2.60 Å, 2 Ga at 2.60 Å, 1 Pt at 2.63 Å and 4 Ca at 3.17 Å", "Ga": "4 Pt at 2.60 Å, 4 Mg at 2.88 Å and 4 Ca at 3.57 Å"}, "lowest_mixture_of_other_formulas": [{"formula": "CaPtGa", "space_group": "Pnma", "share_of_atoms": 0.6, "formation_energy_eV_per_atom": -0.989, "structure_is_from": "the Materials Project"}, {"formula": "MgPt", "space_group": "P4/mmm", "share_of_atoms": 0.4, "formation_energy_eV_per_atom": -0.912, "structure_is_by_analogy": true}], "energy_above_that_mixture_meV_per_atom": 50}, "structure": {"cell": {"a": 4.072, "c": 11.713}, "sites": [["Ca", "2a", 0, 0, 0], ["Mg", "2c", 0, 0.5, 0.25], ["Pt", "4e", 0, 0, 0.3876], ["Ga", "2d", 0, 0.5, 0.75]], "relaxed_in": "r²SCAN", "before_relaxation": {"source": "a calculated one from the Alexandria database", "space_group": "I-4m2", "cell": {"a": 4.101, "c": 11.845}, "sites": [["Ca", "2a", 0, 0, 0], ["Mg", "2c", 0, 0.5, 0.25], ["Pt", "4e", 0, 0, 0.3879], ["Ga", "2d", 0, 0.5, 0.75]]}}, "notes_on_the_results": {"notes": ["No lower state came from starting with parallel spins."]}, "run_times": {"relaxation_and_ground_state": ["The learned potential PET-MAD, first guess at the structure, which DFT may not use (5 atoms): 14 s on 4 vCPUs (AMD EPYC).", "Our DFT code, r²SCAN single point, 5 runs (5 atoms): from 7 s (400 k-points, light settings) to 14 s (400 k-points, spin-polarised, light settings) on 4 vCPUs, summing to 50 s.", "Our DFT code, r²SCAN relaxation (5 atoms, 400 k-points, 5 steps): 14 s on 4 vCPUs (AMD EPYC).", "Our DFT code, r²SCAN single point with band energies (5 atoms, 512 k-points, bands at 187 k-points): 17 s on 4 vCPUs (AMD EPYC).", "Our DFT code, r²SCAN single point with density of states (5 atoms, 243 k-points, 1,944-point k-mesh for the density of states): 13 s on 4 vCPUs (AMD EPYC).", "Our DFT code, r²SCAN+SOC single point with density of states (5 atoms, 243 k-points, 1,944-point k-mesh for the density of states): 15 s on 16 vCPUs (AMD EPYC).", "Together these used 11 vCPU-minutes."]}}